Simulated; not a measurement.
{"formula": "LaSc2Zn9", "space_group": "R-3m", "property": "relaxed structure and formation energy", "method": {"name": "r²SCAN", "program": "dft", "known_error": "On alloys and other crystals with few anions or none in our tests, it missed measured formation enthalpies by 0.05 eV per atom and volumes by 1.5% on average. Its competing phases and elements may have used any of our builds. Put on one zero, their energies agreed within 0.13 meV per atom in nine of ten, but about one magnetic run in fifty ended in another state."}, "notes": ["A learned potential took the relaxation's first steps, and DFT finished it. No distortion of lower symmetry was looked for, except any that an order of spins or orbitals brings, so the crystal may be unstable against one.", "The hull is built from a list of measured and predicted phases of these elements, in the same method. Most of those were relaxed by a learned potential and then loosely by DFT, which in a few left the potential's cell as it was.", "In our tests the cohesive energies of 22 transition metals missed by 0.4 eV per atom on average, and a compound carries its elements' errors in proportion.", "The states at the Fermi level are averaged over about 0.1 eV.", "A label such as Zn1 counts that element's sites, in the structure's order.", "The formation energy is relative to double hcp La, hcp Sc (ferromagnetic in r²SCAN, unlike the real metal; the moments lower that metal by about 40 meV per Sc atom) and hcp Zn.", "Our list of phases has no other structure of this formula, so none was compared."], "structure": {"cell": {"a": 5.319, "c": 25.238}, "sites": [["La", "3a", 0, 0, 0], ["Sc", "6c", 0, 0, 0.145], ["Zn", "3b", 0, 0, 0.5], ["Zn", "6c", 0, 0, 0.3353], ["Zn", "18h", 0.1626, 0.8374, 0.2473]], "relaxed_in": "r²SCAN", "before_relaxation": {"source": "a calculated one from the Alexandria database", "space_group": "R-3m", "cell": {"a": 5.377, "c": 25.472}, "sites": [["La", "3a", 0, 0, 0], ["Sc", "6c", 0, 0, 0.1451], ["Zn", "3b", 0, 0, 0.5], ["Zn", "6c", 0, 0, 0.3354], ["Zn", "18h", 0.1624, 0.8376, 0.2472]]}}, "values": {"formation_energy_eV_per_atom": -0.368, "energy_above_hull_meV_per_atom": 10, "cohesive_energy_eV_per_atom": 2.47, "band_gap_eV": 0.0, "states_at_fermi_level_per_eV_per_atom": 0.62, "unenhanced_sommerfeld_coefficient_mJ_per_K2_per_mol_of_atoms": 1.46, "density_g_per_cm3": 6.58, "volume_Å3_per_atom": 17.18, "magnetic_order": "none", "dimensions_of_bonding": 3, "is_polar": false, "nearest_neighbours_Å": {"Zn–Zn": 2.57, "Sc–Zn": 2.99, "La–Zn": 3.07}, "neighbours": {"La": "18 Zn (6 at 3.07 and 12 at 3.43 Å) and 2 Sc at 3.66 Å", "Sc": "12 Zn (3 at 2.99, 6 at 3.05 and 3 at 3.12 Å), 3 Sc at 3.26 Å and 1 La at 3.66 Å", "Zn1": "6 Zn at 2.57 Å and 6 Sc at 3.12 Å [icosahedron]", "Zn2": "9 Zn (3 at 2.64, 3 at 2.68 and 3 at 3.07 Å) and 3 La at 3.07 Å", "Zn3": "7 Zn at 2.57 to 2.72 Å, 3 Sc (1 at 2.99 and 2 at 3.05 Å) and 2 La at 3.43 Å [icosahedron]"}, "lowest_mixture_of_other_formulas": [{"formula": "ScZn2", "space_group": "P6/mmm", "share_of_atoms": 0.5, "formation_energy_eV_per_atom": -0.407, "structure_is_by_analogy": true}, {"formula": "LaZn4", "space_group": "Cmcm", "share_of_atoms": 0.292, "formation_energy_eV_per_atom": -0.372, "structure_is_from": "the Materials Project"}, {"formula": "La3Zn22", "space_group": "I4_1/amd", "share_of_atoms": 0.208, "formation_energy_eV_per_atom": -0.314, "structure_is_from": "the Materials Project"}], "energy_above_that_mixture_meV_per_atom": 10}, "notes_on_the_results": {"notes": ["The relaxed crystal is itself among the listed phases, one from Alexandria.", "Weak moments appear on a coarse mesh of k-points, but not on the finest."]}, "run_times": {"relaxation_and_ground_state": ["The learned potential PET-MAD, first guess at the structure, which DFT may not use (12 atoms): 16 s on 4 vCPUs (AMD EPYC).", "r²SCAN single point, 8 runs (12 atoms): from 9 s (196 k-points, light settings) to 53 s (196 k-points, spin-polarised, light settings) on 4 vCPUs (AMD EPYC), summing to 3.5 min.", "r²SCAN single point, 18 runs (spin-polarised): from 11 s (24 atoms, 98 k-points, light settings) to 45 s (24 atoms, 256 k-points) on 16 vCPUs (AMD EPYC), summing to 6.8 min.", "r²SCAN relaxation (12 atoms, 196 k-points, spin-polarised, 5 steps): 17 s on 16 vCPUs (AMD EPYC).", "r²SCAN single point with band energies (12 atoms, 256 k-points, bands at 150 k-points): 13 s on 16 vCPUs (AMD EPYC).", "Together these used 2.2 vCPU-hours."]}}